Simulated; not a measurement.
{"formula": "SrSb5", "space_group": "C2/m", "property": "electric field gradients and quadrupole couplings", "method": {"name": "r²SCAN+rVV10", "program": "dft", "known_error": "In our tests on 74 crystals, 83 quadrupole couplings of various elements lay typically 10% from the measured ones, and within 25% four times in five, though small ones can be far off."}, "notes": ["The gradients are for atoms at rest. Vzz is the tensor's principal value of largest size. A coupling is the size of eQVzz/h, for the isotope's tabulated quadrupole moment Q (Stone, IAEA, INDC(NDS)-0833, 2021). A site's number counts its element's sites in the structure's order.", "Spin–orbit coupling is left out, which can move the gradients at and beside Sb. In our tests it moved some heavy elements' by next to nothing, and Bi's in Bi₂Se₃ by over half."], "caution": "Some of these results are doubtful; see the notes after them.", "values": {"sites": {"Sr": {"Vzz_1e21_V_per_m2": -6.15, "asymmetry": 0.51, "isotope": "87Sr", "quadrupole_coupling_size_MHz": 45.4, "highest_NQR_line_MHz": 7.4}, "Sb1": {"Vzz_1e21_V_per_m2": -30.0, "asymmetry": 0.08, "Vzz_axis": "at 80° to its shortest bond (to Sb)", "isotope": "121Sb", "quadrupole_coupling_size_MHz": 394, "highest_NQR_line_MHz": 118}, "Sb2": {"Vzz_1e21_V_per_m2": -18.6, "asymmetry": 0.8, "Vzz_axis": "at 61° to its shortest bond (to Sb)", "isotope": "121Sb", "quadrupole_coupling_size_MHz": 244, "highest_NQR_line_MHz": 66.6}, "Sb3": {"Vzz_1e21_V_per_m2": 11.4, "asymmetry": 0.5, "Vzz_axis": "at 33° to its shortest bond (to Sb)", "isotope": "121Sb", "quadrupole_coupling_size_MHz": 150, "highest_NQR_line_MHz": 43.1}}}, "structure": {"cell": {"a": 13.54, "b": 4.43, "c": 6.599, "beta": 113.61}, "sites": [["Sr", "2a", 0, 0, 0], ["Sb", "2c", 0, 0, 0.5], ["Sb", "4i", 0.3271, 0, 0.1061], ["Sb", "4i", 0.337, 0, 0.5477]], "relaxed_in": "r²SCAN+rVV10", "starting_structure": "a calculated one from the Alexandria database"}, "ground_state": {"method": "r²SCAN+rVV10", "program": "dft", "energy_above_hull_meV_per_atom": 101, "magnetic_order": "none"}, "notes_on_the_results": {"notes": ["By Löwdin's projections, Sb1's p orbital along the axis of Vzz holds 1.31 electrons, and the two across it 1.03 each on average; Sb2's p orbital along the axis of Vzz holds 1.22 electrons, and the two across it 1.01 each on average; Sb3's p orbital along the axis of Vzz holds 0.99 electrons, and the two across it 1.13 each on average. These counts move charge from anions to cations, so they compare only between sites with like neighbours, and to about 0.03 electron. In our tests such counts followed large changes of a gradient, but not always those of about 10%.", "At Sr, a coarser mesh of k-points may change the gradient by up to a quarter, or by 0.04 × 10²¹ V/m² where it is small.", "Where the asymmetry is near 1, Vzz's sign and axis say little."]}, "run_times": {"this_property": ["r²SCAN+rVV10 single point with electric field gradients, 2 runs (6 atoms): 18 s (1,125 k-points) and 44 s (2,520 k-points) on 16 vCPUs (Intel Xeon).", "r²SCAN+rVV10 single point (6 atoms, 480 k-points): 11 s on 16 vCPUs (Intel Xeon).", "Together these used 19 vCPU-minutes."]}}